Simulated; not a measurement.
{"formula": "Hf5Co4Ru", "space_group": "P4/mmm", "property": "Bader charges", "method": {"name": "r²SCAN, with Bader's analysis of the density", "program": "our DFT code", "known_error": "In our tests on over 100 crystals, our DFT code's and VASP's mean charges of an element differed by 0.01 e in the median, and by about 0.3 e at most, in perchlorates, where our DFT code's match a calculation with all the electrons."}, "notes": ["Sites are numbered by element in the order of the structure's list, and are given only where an element's atoms differ by 0.05 e or more.", "A Bader charge is not an oxidation state: in a salt it's usually smaller, and in an alloy it also counts how the atoms share the space.", "Our own script averages the atoms' charges, and gives any maximum of the density on a bond between two like atoms of a non-metal or metalloid to those atoms.", "Electrons between the atoms, as in an electride, count as an atom's unless the density has a maximum there.", "The values leave out spin–orbit coupling.", "These calculations were built for searches that have targets. A number that is said to meet or count for no target, or not to be judged, is one that we don't rely on.", "The remaining notes are on the crystal's structure and ground state.", "r²SCAN puts the magnetic metals Cr, Fe and Co too low in energy beside many of their compounds, so one that has been made can seem unstable, most of all where that element is among its competing phases.", "r²SCAN can give a metal moments that are too large, or that the real one lacks, and can choose the wrong order."], "values": {"mean_charges_e": {"Hf": 1.41, "Co": -1.35, "Ru": -1.67}, "charges_of_unlike_sites_e": {"Hf1": 1.37, "Hf2": 1.38, "Hf3": 1.47}, "mean_basin_volumes_Å3": {"Hf": 13.9, "Co": 17.8, "Ru": 21.0}}, "structure": {"cell": {"a": 3.183, "c": 15.916}, "sites": [["Hf", "1a", 0, 0, 0], ["Hf", "2g", 0, 0, 0.1988], ["Hf", "2g", 0, 0, 0.3972], ["Co", "2h", 0.5, 0.5, 0.0988], ["Co", "2h", 0.5, 0.5, 0.2982], ["Ru", "1d", 0.5, 0.5, 0.5]], "relaxed_in": "r²SCAN", "starting_structure": "a calculated one from the Alexandria database"}, "ground_state": {"method": "r²SCAN", "program": "our DFT code", "energy_above_hull_meV_per_atom": 8, "magnetic_order": "ferromagnetic"}, "repeats": [{"of": "Bader's analysis", "report": ["The program critic2 divided VASP's r²SCAN density of our DFT code's structure among the atoms by Bader's method.", "Against our DFT code on the same structure, VASP finds moments that differ by up to 2.92 μB.", "This run departs from the one that found the crystal's state: a moment differs by 2.92 μB. So one of the two isn't converged, or they are in different states. Both runs are VASP's, so its figures, which follow, aren't judged. Bader charges, in e, as each element's mean: Hf +1.37, Co −1.31 and Ru −1.63. Where an element's atoms differ, their charges by site are: Hf1 +1.33, Hf2 +1.33 and Hf3 +1.43."]}], "run_times": {"this_property": ["Our DFT code, r²SCAN single point with Bader charges (10 atoms, 512 k-points, spin-polarised): 2.6 min on 4 vCPUs (Intel Xeon)."]}}